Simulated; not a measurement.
{"formula": "FeNiSi", "space_group": "P-62m", "property": "relaxed structure and formation energy", "method": {"name": "r²SCAN", "program": "dft", "known_error": "On magnetic metals in our tests, it missed measured formation enthalpies by 0.08 eV per atom and volumes by 2% on average. Its competing phases and elements may have used any of our builds. Put on one zero, their energies agreed within 0.13 meV per atom in nine of ten, but about one magnetic run in fifty ended in another state."}, "notes": ["A learned potential took the relaxation's first steps, and DFT finished it. No distortion of lower symmetry was looked for, except any that an order of spins or orbitals brings, so the crystal may be unstable against one.", "The hull is built from a list of measured and predicted phases of these elements, in the same method. Most of those were relaxed by a learned potential and then loosely by DFT, which in a few left the potential's cell as it was.", "In our tests the cohesive energies of 22 transition metals missed by 0.4 eV per atom on average, and a compound carries its elements' errors in proportion.", "The states at the Fermi level are averaged over about 0.1 eV.", "A label such as Si1 counts that element's sites, in the structure's order.", "The formation energy is relative to ferromagnetic bcc Fe, ferromagnetic fcc Ni and diamond Si.", "r²SCAN puts the magnetic metals Cr, Fe and Co too low in energy beside many of their compounds, so one that has been made can seem unstable, most of all where that element is among its competing phases. In our tests, the formation energies of CoSb, Co₂P, Zr₂Co, HfCo₂, FeGe, FeSi and Cr₃Si lay about 0.1 to 0.2 eV per atom above measured ones, but those of Pt's alloys with Cr or Fe (CrPt₃, FePt, FePt₃ and Fe₃Pt) lay about as far below.", "r²SCAN can give a metal moments that are too large, or that the real one lacks, and can choose the wrong order."], "caution": "Some of these results are doubtful; see the notes after them.", "values": {"formation_energy_eV_per_atom": -0.351, "energy_above_hull_meV_per_atom": 35, "cohesive_energy_eV_per_atom": 5.01, "band_gap_eV": 0.0, "states_at_fermi_level_per_eV_per_atom": 0.31, "unenhanced_sommerfeld_coefficient_mJ_per_K2_per_mol_of_atoms": 0.72, "density_g_per_cm3": 6.84, "volume_Å3_per_atom": 11.54, "magnetic_order": "antiferromagnetic", "kind_of_order_is_decided_in_this_method": true, "net_moment_μB_per_formula_unit": 0.0, "dimensions_of_bonding": 3, "is_polar": false, "nearest_neighbours_Å": {"Ni–Si": 2.24, "Fe–Si": 2.41}, "neighbours": {"Fe": "5 Si (1 at 2.41 and 4 at 2.48 Å) and 6 Ni (2 at 2.64 and 4 at 2.73 Å)", "Ni": "4 Si (2 at 2.24 and 2 at 2.28 Å), 2 Ni at 2.56 Å and 6 Fe (2 at 2.64 and 4 at 2.73 Å)", "Si1": "6 Ni at 2.28 Å and 3 Fe at 2.41 Å", "Si2": "3 Ni at 2.24 Å and 6 Fe at 2.48 Å"}, "shortest_distances_of_other_pairs_Å": {"Fe–Fe": 3.08, "Si–Si": 3.4}, "lowest_mixture_of_other_formulas": [{"formula": "Fe5NiSi2", "space_group": "P-4m2", "share_of_atoms": 0.41, "formation_energy_eV_per_atom": -0.275, "structure_is_by_analogy": true}, {"formula": "Ni2Si", "space_group": "Pnma", "share_of_atoms": 0.385, "formation_energy_eV_per_atom": -0.529, "structure_is_from": "the Materials Project"}, {"formula": "Fe3NiSi4", "space_group": "R3", "share_of_atoms": 0.205, "formation_energy_eV_per_atom": -0.341, "structure_is_by_analogy": true}], "energy_above_that_mixture_meV_per_atom": 35}, "structure": {"cell": {"a": 5.886, "c": 3.461}, "sites": [["Fe", "3f", 0.4098, 0, 0], ["Ni", "3g", 0.7491, 0, 0.5], ["Si", "1a", 0, 0, 0], ["Si", "2d", "1/3", "2/3", 0.5]], "relaxed_in": "r²SCAN", "before_relaxation": {"source": "a calculated one from the Open Quantum Materials Database", "space_group": "P-62m", "cell": {"a": 5.866, "c": 3.439}, "sites": [["Fe", "3f", 0.4103, 0, 0], ["Ni", "3g", 0.7483, 0, 0.5], ["Si", "1a", 0, 0, 0], ["Si", "2d", "1/3", "2/3", 0.5]]}}, "notes_on_the_results": {"notes": ["Another structure of this formula, one from the Materials Project in space group Pnma, lies 3 meV per atom below the crystal, which counts as a tie, and has nearly the same volume."]}, "run_times": {"relaxation_and_ground_state": ["The learned potential PET-OMat, first guess at the structure, which DFT may not use (9 atoms): 10 s on 4 vCPUs (Intel Xeon).", "r²SCAN single point, 11 runs (9 atoms): from 11 s (112 k-points, spin-polarised) to 34 s (588 k-points, spin-polarised, light settings) on 4 vCPUs, summing to 4.0 min.", "r²SCAN single point, 12 runs (spin-polarised): from 11 s to 46 s (both of those: 18 atoms, 288 k-points, light settings) on 16 vCPUs, summing to 5.0 min.", "r²SCAN relaxation, 2 runs (spin-polarised): 14 s (9 atoms, 539 k-points, 5 steps) and 42 s (18 atoms, 294 k-points, 6 steps) on 16 vCPUs (Intel Xeon).", "r²SCAN single point with band energies (18 atoms, 648 k-points, bands at 116 k-points, spin-polarised): 77 s on 16 vCPUs (Intel Xeon).", "Together these used 2.2 vCPU-hours."]}}